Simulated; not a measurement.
{"formula": "SrGaAlS4", "space_group": "P4/nbm", "property": "Seebeck coefficient against doping and temperature", "of": {"carriers": "electrons"}, "method": {"name": "Boltzmann equation at a constant relaxation time, on r²SCAN's bands with spin–orbit coupling", "program": "The DFT code and BoltzTraP2 26.3.1", "known_error": "In our only tests with gaps over 1 eV in r²SCAN, on three oxides and TiCoSb, whose gaps reach 2.2 eV, it fell short of all 14 measured coefficients, typically by a third."}, "notes": ["BoltzTraP2 interpolated the bands from 161 k-points that symmetry leaves distinct, and misses further points near the edges by about 2 meV.", "Each mass is that of one parabolic band with as many electrons and the same conductivity or Seebeck coefficient.", "The values without an axis are for grains of all orientations side by side.", "While one sign of carrier conducts, the coefficient depends on how the relaxation time changes with energy, and not on its length. The second set of values has scattering in proportion to the density of states, which in doped crystals missed measurements by more, nearly always falling short, and sometimes had the wrong sign.", "Doping only moves the Fermi level in the static crystal's bands, which is crude at 10²¹ per cm³. Phonon drag and polarons are left out, and whether the crystal can be so doped or so heated isn't calculated.", "The remaining notes are on the crystal's structure and ground state.", "The gap in r²SCAN is typically 20 to 30% too narrow, by our tests."], "caution": "Some of these results are doubtful; see the notes after them.", "values": {"net_doping_per_cm3": [1e+18, 1e+19, 1e+20, 1e+21], "seebeck_coefficient_microvolt_per_K": {"300 K": [-384, -195, -59, null], "600 K": [-475, -280, -114, null], "900 K": [-535, -339, -163, null]}, "seebeck_coefficient_with_scattering_by_density_of_states_microvolt_per_K": {"300 K": [-334, -153, -35, null], "600 K": [-423, -230, -69, null], "900 K": [-473, -277, -99, null]}, "seebeck_coefficient_by_axis_microvolt_per_K": {"a": {"300 K": [-383, -194, -59, null], "600 K": [-474, -279, -113, null], "900 K": [-533, -337, -160, null]}, "c": {"300 K": [-384, -195, -60, null], "600 K": [-476, -281, -115, null], "900 K": [-537, -341, -166, null]}}, "conductivity_over_relaxation_time_1e18_per_ohm_m_s": {"300 K": [0.069, 0.68, 6.4, null], "600 K": [0.066, 0.66, 6.2, null], "900 K": [0.063, 0.63, 6.0, null]}, "conductivity_over_relaxation_time_by_axis_1e18_per_ohm_m_s": {"a": {"300 K": [0.051, 0.51, 4.7, null], "600 K": [0.049, 0.49, 4.6, null], "900 K": [0.047, 0.47, 4.4, null]}, "c": {"300 K": [0.1, 1.0, 9.7, null], "600 K": [0.1, 0.99, 9.5, null], "900 K": [0.096, 0.95, 9.1, null]}}, "fermi_level_above_the_conduction_band_bottom_eV": {"300 K": [-0.05, 0.02, 0.17, null], "600 K": [-0.16, -0.03, 0.16, null], "900 K": [-0.29, -0.1, 0.13, null]}, "conductivity_mass_in_electron_masses": {"300 K": [0.41, 0.41, 0.44, null], "600 K": [0.43, 0.43, 0.45, null], "900 K": [0.45, 0.45, 0.47, null]}, "seebeck_mass_in_electron_masses": {"300 K": [0.42, 0.43, 0.43, null], "600 K": [0.43, 0.43, 0.46, null], "900 K": [0.46, 0.46, 0.5, null]}, "highest_power_factor_over_relaxation_time_1e10_W_per_m_K2_s": {"300 K": 2.9, "600 K": 12, "900 K": 21}, "doping_at_that_power_factor_per_cm3": {"300 K": 7e+20, "600 K": 7e+20, "900 K": 7e+20}, "seebeck_coefficient_at_that_power_factor_microvolt_per_K": {"300 K": -29, "600 K": -58, "900 K": -83}, "with_a_coefficient_of_at_least_100_microvolt_per_K": {"highest_power_factor_over_relaxation_time_1e10_W_per_m_K2_s": {"300 K": 2.8, "600 K": 8.1, "900 K": 20}, "doping_at_that_power_factor_per_cm3": {"300 K": 3e+19, "600 K": 1e+20, "900 K": 4e+20}, "seebeck_coefficient_at_that_power_factor_microvolt_per_K": {"300 K": -130, "600 K": -116, "900 K": -101}}, "gap_of_these_bands_eV": 3.11}, "structure": {"origin_choice": 2, "cell": {"a": 7.487, "c": 5.948}, "sites": [["Sr", "2a", 0.25, 0.25, 0], ["Ga", "2d", 0.75, 0.25, 0.5], ["Al", "2c", 0.75, 0.25, 0], ["S", "8m", 0.0873, 0.9127, 0.2445]], "relaxed_in": "r²SCAN", "starting_structure": "a calculated one, made by putting other elements into a structure from the Materials Project or the Crystallography Open Database and relaxing it with the learned potential PET-OMat"}, "ground_state": {"method": "r²SCAN", "program": "dft", "energy_above_hull_meV_per_atom": 21, "magnetic_order": "none"}, "notes_on_the_results": {"notes": ["The bands have a gap of 3.11 eV, against a gap of 3.11 eV without spin–orbit coupling.", "Within 0.3 eV of their bottom, the conduction bands have minima at Z (one valley). Valleys with a barrier of under 15 meV between them count as one.", "A null Seebeck coefficient at one doping is where the Fermi level would lie over 0.5 eV beyond the gap, which wasn't calculated.", "The highest power factor is sought among the dopings of 10¹⁷ to 10²¹ per cm³ that give the coefficient the carriers' own sign, and leave the Fermi level within 0.5 eV of the gap. At 300 and 600 K it is still rising at one of those limits. At 300, 600 and 900 K its coefficient is under 100 μV/K in size, so the carriers' own conduction of heat would leave a poor thermoelectric."]}, "run_times": {"this_property": ["r²SCAN+SOC single point with band energies, 3 runs (14 atoms, 36 k-points): from 15 s (bands at 24 k-points) to 34 s (bands at 98 k-points) on 16 vCPUs (AMD EPYC), summing to 78 s.", "BoltzTraP2, band interpolation and Boltzmann transport (14 atoms, 14 bands, 161 irreducible k-points): 5 s on 4 vCPUs (Intel Xeon).", "BoltzTraP2, band interpolation and search for valleys (14 atoms, 14 bands, 161 irreducible k-points): 3 s on 4 vCPUs (Intel Xeon).", "Together these used 21 vCPU-minutes."]}}